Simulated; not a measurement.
{"formula": "Cs2BeTe2", "space_group": "Ibam", "property": "Bader charges", "method": {"name": "r²SCAN+rVV10, with Bader's analysis of the density", "program": "our DFT code", "known_error": "In our tests on over 100 crystals, our DFT code's and VASP's mean charges of an element differed by 0.01 e in the median, and by about 0.3 e at most, in perchlorates, where our DFT code's match a calculation with all the electrons."}, "notes": ["A Bader charge is not an oxidation state: in a salt it's usually smaller, and in an alloy it also counts how the atoms share the space.", "Our own script averages the atoms' charges, and gives any maximum of the density on a bond between two like atoms of a non-metal or metalloid to those atoms.", "The values leave out spin–orbit coupling.", "The remaining notes are on the crystal's structure and ground state.", "The gap in r²SCAN+rVV10 is typically 20 to 30% too narrow, by our tests."], "structure": {"cell": {"a": 7.704, "b": 14.941, "c": 6.798}, "sites": [["Cs", "8j", 0.169, 0.3541, 0], ["Be", "4a", 0, 0, 0.25], ["Te", "8j", 0.1644, 0.0919, 0]], "relaxed_in": "r²SCAN+rVV10", "starting_structure": "a calculated one, made by putting other elements into a structure from the Materials Project or the Crystallography Open Database and relaxing it with the learned potential PET-OMat"}, "values": {"mean_charges_e": {"Cs": 0.75, "Be": 1.52, "Te": -1.51}, "mean_basin_volumes_Å3": {"Cs": 41.5, "Be": 3.5, "Te": 54.1}}, "ground_state": {"method": "r²SCAN+rVV10", "program": "our DFT code", "energy_above_hull_meV_per_atom": 0, "magnetic_order": "none"}, "notes_on_the_results": {"notes": ["The remaining notes are on the crystal's structure and ground state.", "An estimate puts this formula's other structure higher. It rests on a stored DFT result in our DFT code's r²SCAN, shifted by a fit to the scale of our DFT code's r²SCAN+rVV10. Only the shift depends on a structure that a learned potential relaxed."]}, "run_times": {"this_property": ["Our DFT code, r²SCAN+rVV10 single point with Bader charges (10 atoms, 96 k-points): 34 s on 4 vCPUs (Intel Xeon)."]}}